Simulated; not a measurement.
{"title": "Diffusion of Be through MoP, by P vacancies", "series": ["Be in conducting borides, oxides and phosphides, on a non-metal's site", "Guests in MoP, on the P site"], "method": "Plane-wave PAW DFT in our DFT code, in a neutral periodic cell of the ideal crystal, of fixed size, at 0 K, with no zero-point energy or spin–orbit coupling. The learned potential PET-OMat-S 1.0 proposed starting structures, and gives none of the values. r²SCAN relaxed them with quicker settings: a 2×2×2 k-mesh, a smearing of 0.2 eV, coarser grids, larger cores for a host's late metals, and plane waves that fade out around 390 eV. r²SCAN's energies are single points at those structures, on a 5×5×5 mesh (interpolated from a coarser one) with that cutoff at 450 eV and a search for lower electronic and magnetic states, and are extrapolated from a smearing of 0.1 eV to none. PBEsol, RPBE and optB86b-vdW gave single points on the coarse mesh, with spin only where r²SCAN has moments and with those structures stretched to each one's own lattice, and take r²SCAN's correction for the mesh.", "search": "The potential found 21 forms and tried 136 paths between them. r²SCAN then made 19 relaxations, screened the saddles that could matter by single points, and made 7 climbing-image elastic bands, from bent starts. No saddle's vibrations were calculated. The search allows one vacancy, within 5.8 Å of the guest, and at most one host atom on a wrong site, so it leaves out clusters of vacancies. This is diffusion through the perfect lattice, while in a real film grain boundaries are often much faster.", "definitions": "The migration barrier is the highest saddle of the lowest path found on which the guest can travel without end, over the defect's lowest form. The pair has to travel as a whole, so the vacancy must also get round the guest, or leave it and come back. A binding energy is positive where the two attract. The activation energies are the highest saddle over the lone guest on its site, with and without the cost of making the vacancy, and hold at low temperature while few guests are paired. But where a vacancy costs less than the binding energy, most guests on these sites are paired in equilibrium, so the one with equilibrium vacancies counts from the pair, and equals the migration barrier. Clusters aren't allowed for. A guest that prefers another sort of site has to pay that difference too. A removed host atom goes to a reservoir at either of two limits. Each is where the host meets that pure element (body-centred cubic Mo; black P) or, if that comes first, where the other element's vacancies cost nothing. Each method has its own limits, which are named as in r²SCAN. These are outer bounds, which ignore antisites, the host's other compounds and any that the guest would form. A relaxation volume is by how much the defect would swell the crystal at a fixed shape (which the bulk modulus also assumes), and directions are on the conventional cell's three axes.", "known_errors": "Against measurements, the main method's activation energies with equilibrium vacancies, taken at a pure element's chemical potential or midway between the two and not at these records' narrower limits, were 51% off on average (2.25 eV, and at worst 101% too high, for Mo in MoSi₂) for 10 cases in TiC, ZrC, NbC, NiAl, MoSi₂, TiSi₂, CoSi₂ and TiN, and 9 were too high. That misses our mark for the values. The other functionals erred alike. The cell's size and the search's limits explain a part. The rest, which wasn't tested, is probably that real samples are off stoichiometry, and diffuse by clusters of defects or along boundaries. So diffusion in a real film may be many decades faster. The barrier wasn't checked apart from the other terms. In tests, a final mesh 1.6 times as dense moved 9 barriers by 0.01 eV on average (0.4% of their size, and 0.03 eV at most), and 21 vacancies' formation energies by 0.03 eV on average (1.4% of their size, and 0.13 eV at most). Cells of twice the size moved 14 barriers by 0.09 eV on average (3.0% of their size, and 0.39 eV at most), and 12 vacancies' formation energies by 0.07 eV on average (2.3% of their size, and 0.29 eV at most). VASP in our DFT code's place moved 7 barriers by 0.01 eV on average (0.3% of their size, and 0.02 eV at most), and 4 vacancies' formation energies by 0.01 eV on average (0.3% of their size, and 0.02 eV at most). The search can miss a lower path or form. Of 53 routes that a test searched again, twice as hard and with other potentials, 4 ended with a saddle or a resting form over 0.1 eV lower, and 2 with one that much higher, by up to 23% of the barrier. Binding energies are less sure in proportion. The denser mesh moved 7 of them by 0.03 eV on average (9% of their size, and 0.06 eV at most), and the larger cells moved 10 by 0.04 eV (10%, and 0.14 eV at most).", "host": {"name": "MoP", "structure": "WC type", "space_group": "P-6m2 (187)", "r²SCAN lattice constants, Å": [3.236, 3.236, 3.181], "r²SCAN bulk modulus, GPa": 233, "supercell": "128 sites, at least 12.73 Å from their images", "formation energy, eV per atom": {"r²SCAN": -0.71, "PBEsol": -0.76, "RPBE": -0.63, "optB86b-vdW": -0.69}, "r²SCAN mean Bader charges, e": {"Mo": 0.81, "P": -0.81}, "r²SCAN chemical potentials, in eV from the pure elements'": {"Mo-rich": {"Mo": 0.0, "P": -1.41}, "P-rich": {"Mo": -1.41, "P": 0.0}}}, "values": {"migration barrier, eV": {"r²SCAN": 2.05, "PBEsol": 2.03, "RPBE": 1.93, "optB86b-vdW": 2.02}, "vacancy's formation energy, eV": {"against pure P": {"r²SCAN": 3.21, "PBEsol": 3.21, "RPBE": 2.8, "optB86b-vdW": 3.13}, "Mo-rich": {"r²SCAN": 1.79, "PBEsol": 1.69, "RPBE": 1.54, "optB86b-vdW": 1.76}, "P-rich": {"r²SCAN": 3.21, "PBEsol": 3.21, "RPBE": 2.8, "optB86b-vdW": 3.13}}, "activation energy with equilibrium vacancies, eV": {"Mo-rich": {"r²SCAN": 3.92, "PBEsol": 3.8, "RPBE": 3.55, "optB86b-vdW": 3.86}, "P-rich": {"r²SCAN": 5.34, "PBEsol": 5.32, "RPBE": 4.8, "optB86b-vdW": 5.23}}, "binding energy of the lowest pair, eV": {"r²SCAN": -0.08, "PBEsol": -0.08, "RPBE": -0.07, "optB86b-vdW": -0.08}, "activation energy at a fixed concentration of vacancies, eV": {"r²SCAN": 2.13, "PBEsol": 2.11, "RPBE": 2.0, "optB86b-vdW": 2.1}, "r²SCAN binding energy of a pair 5.6 Å apart, eV": -0.08, "the path's highest hop that moves the guest": {"in which": "the guest moves 1.72 Å", "its top over the lowest pair, eV": {"r²SCAN": 0.93, "PBEsol": 0.99, "RPBE": 0.92, "optB86b-vdW": 0.96}}, "directions": "That barrier is for travel within the (0 0 1) plane or any equivalent. A vacancy that goes further than 5.8 Å from the guest wasn't tried, and might open more directions at that barrier.", "migration barrier in all three dimensions (an upper bound), eV": {"r²SCAN": 4.58, "PBEsol": 4.78, "RPBE": 4.39, "optB86b-vdW": 4.54}, "agreement": "r²SCAN, PBEsol, RPBE and optB86b-vdW put the migration barrier from 1.93 to 2.05 eV, a spread of 6% of r²SCAN's value."}, "rates": {"about": "Each is log₁₀ of a rate in s⁻¹, as ν exp(−E/kT) with that functional's energy. ν is 10 THz, the frequency in a sine-shaped well of the limiting hop's r²SCAN height, length and mass. That leaves out the entropy and the number of equivalent hops, which can add two or more decades, and an error of 0.1 eV is 0.75 decades at 400 °C.", "one pair's passages over the highest saddle": {"100 °C": {"r²SCAN": -14.7, "PBEsol": -14.4, "RPBE": -13.1, "optB86b-vdW": -14.3}, "400 °C": {"r²SCAN": -2.4, "PBEsol": -2.2, "RPBE": -1.4, "optB86b-vdW": -2.1}, "800 °C": {"r²SCAN": 3.4, "PBEsol": 3.5, "RPBE": 3.9, "optB86b-vdW": 3.5}}}, "the lowest form, in r²SCAN": {"form": "The guest is on a site of P, 0.02 Å from its centre. Empty site: P (5.6 Å from the guest).", "guest's nearest atoms' distances, Å": {"Mo": [2.46, 2.46, 2.46, 2.46, 2.47, 2.47], "P": [3.14, 3.14, 3.19, 3.19]}, "guest's Bader charge, e": 1.14, "guest's Bader volume, Å³": 4.1, "guest's moment, μB": 0.0, "relaxation volume, Å³": -8.7, "atoms around the guest (x y z from it, Å)": "Mo -1.63 0.92 -1.60; Mo -1.63 0.92 1.60; Mo -0.02 -1.87 -1.60; Mo -0.02 -1.87 1.60; Mo 1.62 0.94 1.61; Mo 1.62 0.94 -1.61; P -0.01 0.00 3.14; P -0.01 0.00 -3.14; P 1.58 -2.77 0.00; P -1.62 2.76 0.00; P 3.22 0.05 0.00; P 1.65 2.77 0.00; P -3.22 0.00 0.00; P -1.61 -2.79 0.00"}, "the highest saddle, in r²SCAN": {"on a hop in which": "an atom of P moves 1.66 Å", "that atom's nearest atoms' distances, Å": {"Mo": [2.27, 2.27, 2.4, 2.4, 2.92, 2.92], "P": [2.48]}, "guest's nearest atoms' distances, Å": {"Mo": [2.46, 2.46, 2.46, 2.46, 2.48, 2.48], "P": [3.14, 3.16, 3.18, 3.19]}, "guest's Bader charge, e": 1.1, "guest's Bader volume, Å³": 4.4, "guest's moment, μB": 0.0, "relaxation volume, Å³": -6.1, "atoms around the guest (x y z from it, Å)": "Mo -1.62 0.91 -1.61; Mo -1.62 0.91 1.61; Mo 1.55 0.93 1.67; Mo 1.55 0.93 -1.67; Mo -0.01 -1.88 -1.61; Mo -0.01 -1.88 1.61; P -1.54 2.74 0.00; P 1.61 -2.72 0.00; P -0.05 -0.05 3.18; P -0.05 -0.05 -3.18; P -3.21 -0.01 0.00; P -1.61 -2.80 0.00; P 3.06 1.20 0.00"}, "path": {"about": "Energies here are r²SCAN's with the quicker settings, over form A, which is the lowest with the final ones. These hops can be repeated without end, and each round advances the guest by 2.8 Å along [1 2 0] on average.", "forms": {"A": {"energy, eV": 0.0, "form": "The guest is on a site of P, 0.02 Å from its centre. Empty site: P (5.6 Å from the guest)."}, "B": {"energy, eV": 0.14, "form": "The guest is on a site of P, 0.05 Å from its centre. Empty site: P (3.2 Å from the guest)."}, "C": {"energy, eV": 1.82, "form": "The guest is on a site of P, 0.05 Å from its centre. Empty or shared sites: P (3.2 Å from the guest), P (3.2 Å from the guest). An atom of P (3.4 Å from the guest) lies off the sites, 2.29 Å from an atom of Mo."}, "D": {"energy, eV": 0.67, "form": "The guest lies off the sites, 1.77 Å from the nearest. Empty sites: P (1.8 Å from the guest), P (1.8 Å from the guest)."}, "E": {"energy, eV": 0.2, "form": "The guest is on a site of P, 0.14 Å from its centre. Empty or shared sites: P (3.4 Å from the guest), P (3.4 Å from the guest). An atom of P lies off the sites, 2.13 Å from the guest."}}, "hops": [{"from": "B", "to": "C", "in which": "an atom of P moves 1.66 Å", "top, eV": 1.97}, {"from": "C", "to": "B", "in which": "an atom of P moves 1.66 Å", "top, eV": 1.97}, {"from": "B", "to": "D", "in which": "the guest moves 1.72 Å", "top, eV": 0.86}, {"from": "D", "to": "B", "in which": "the guest moves 1.72 Å", "top, eV": 0.86}, {"from": "B", "to": "E", "in which": "an atom of P moves 1.72 Å", "top, eV": 1.12}, {"from": "E", "to": "B", "in which": "an atom of P moves 1.72 Å", "top, eV": 1.12}]}, "run_times": ["r²SCAN relaxation of the perfect supercell, in our DFT code (128 atoms): 72 s on 16 vCPUs (AMD EPYC).", "r²SCAN single points at the full cutoff, on the fine mesh with a search for lower electronic states, and on the coarse mesh, in our DFT code (128 atoms): 1,116 s on 16 vCPUs (Intel Xeon).", "single points in PBEsol, RPBE, optB86b-vdW, in our DFT code, 2 runs (127 to 128 atoms): 131 to 181 s each on 8 vCPUs (AMD EPYC).", "relaxations of a reference crystal or molecule in each functional, in our DFT code, 8 runs (1 to 8 atoms): 5 to 62 s each on 8 vCPUs (AMD EPYC, Intel Xeon).", "a search for forms and paths with the learned potential PET-OMat-S 1.0, which only proposes structures (127 atoms): 1,114 s on 8 vCPUs (AMD EPYC).", "a stretch of the search for the lowest path, which is many r²SCAN relaxations and elastic bands, in our DFT code (127 atoms): 144 s on one H100.", "r²SCAN single points at the full cutoff, on the fine mesh with a search for lower electronic states, and on the coarse mesh, in our DFT code, 8 runs (127 to 128 atoms): 36 to 45 s each on one H100.", "single points in PBEsol, RPBE, optB86b-vdW, in our DFT code, 2 runs (127 to 128 atoms): 11 to 39 s each on one H100.", "a search for single sites' forms with the learned potential PET-OMat-S 1.0, which only proposes structures, 2 runs (127 to 128 atoms): 40 to 295 s each on 4 vCPUs (AMD EPYC).", "r²SCAN relaxations of one site, in our DFT code, 2 runs (127 to 128 atoms): 136 to 143 s each on 8 vCPUs (AMD EPYC, AMD EPYC 9755).", "r²SCAN single points at the full cutoff, on the fine mesh with a search for lower electronic states, and on the coarse mesh, in our DFT code (127 atoms): 394 s on 32 vCPUs (AMD EPYC)."]}